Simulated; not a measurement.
{"formula": "MnVSb2O8", "space_group": "Cmmm", "property": "relaxed structure and formation energy", "method": {"name": "r²SCAN+U (U = 1.7 eV on Mn and 1 eV on V)", "program": "dft", "known_error": "On oxides and halides with a U in our tests, it missed measured formation enthalpies by 0.03 eV per atom and volumes by 1% on average. Its competing phases and elements may have used any of our builds. Put on one zero, their energies agreed within 0.13 meV per atom in nine of ten, but about one magnetic run in fifty ended in another state."}, "notes": ["A learned potential took the relaxation's first steps, and DFT finished it. No distortion of lower symmetry was looked for, except any that an order of spins or orbitals brings, so the crystal may be unstable against one.", "The values with spin–orbit coupling rest on a further run, with no atom moved and the spins started along c. All the others leave it out.", "The hull is built from a list of measured and predicted phases of these elements, in the same method. Most of those were relaxed by a learned potential and then loosely by DFT, which in a few left the potential's cell as it was.", "The energies of the metals with a U, and of O₂, F₂ and Cl₂, each have a shift that is fitted to measured formation enthalpies.", "A label such as O1 counts that element's sites, in the structure's order.", "The formation energy is relative to Mn's fitted energy, V's fitted energy, rhombohedral Sb and O₂'s fitted energy.", "Our list of phases has no other structure of this formula, so none was compared.", "Its gap is called direct or indirect in the zone of the magnetic cell, which is twice as large as the crystal's primitive cell and folds its bands.", "In our tests on oxides, the gap in r²SCAN with a U missed measured ones by 0.5 eV on average, and was about as often too wide as too narrow.", "r²SCAN+U can choose the wrong magnetic order, or give one to a crystal that really has none."], "caution": "Some of these results are doubtful; see the notes after them.", "values": {"formation_energy_eV_per_atom": -1.935, "energy_above_hull_meV_per_atom": 38, "band_gap_eV": 0.83, "gap_is_direct": false, "least_direct_gap_eV": 0.85, "density_g_per_cm3": 5.92, "volume_Å3_per_atom": 11.15, "magnetic_order": "antiferromagnetic", "kind_of_order_is_decided_in_this_method": true, "net_moment_μB_per_formula_unit": 0.0, "formation_energy_with_spin_orbit_eV_per_atom": -1.928, "band_gap_with_spin_orbit_eV": 0.83, "dimensions_of_bonding": 3, "is_polar": false, "nearest_neighbours_Å": {"Mn–O": 1.96, "Sb–O": 1.97, "V–O": 2.0}, "neighbours": {"Mn": "6 O (4 at 1.96 and 2 at 2.11 Å) [MnO₆ octahedron, angles 80 to 100°]", "V": "6 O (4 at 2.00 and 2 at 2.09 Å) [VO₆ octahedron, angles 78 to 102°]", "Sb": "6 O (2 at 1.97, 2 at 1.98 and 2 at 2.03 Å) [SbO₆ octahedron, angles 80 to 100°]", "O1": "2 Sb at 1.98 Å and 1 Mn at 2.11 Å", "O2": "2 Sb at 2.03 Å and 1 V at 2.09 Å", "O3": "1 Mn at 1.96 Å, 1 Sb at 1.97 Å and 1 V at 2.00 Å"}, "shortest_distances_of_other_pairs_Å": {"Sb–Sb": 3.02, "Mn–V": 3.06, "Mn–Sb": 3.56, "V–Sb": 3.58}, "lowest_mixture_of_other_formulas": [{"formula": "MnSb2O6", "space_group": "P321", "share_of_atoms": 0.375, "formation_energy_eV_per_atom": -1.791, "structure_is_from": "the Materials Project"}, {"formula": "MnVSbO6", "space_group": "Pbcn", "share_of_atoms": 0.375, "formation_energy_eV_per_atom": -2.074, "structure_is_from": "the Materials Project"}, {"formula": "VSbO4", "space_group": "I4_1md", "share_of_atoms": 0.25, "formation_energy_eV_per_atom": -2.094, "structure_is_from": "the Materials Project"}], "energy_above_that_mixture_meV_per_atom": 38}, "structure": {"cell": {"a": 6.448, "b": 6.785, "c": 6.117}, "sites": [["Mn", "2a", 0, 0, 0], ["V", "2d", 0, 0, 0.5], ["Sb", "4l", 0, 0.5, 0.2472], ["O", "4i", 0, 0.3114, 0], ["O", "4j", 0, 0.3073, 0.5], ["O", "8o", 0.1948, 0, 0.2461]], "relaxed_in": "r²SCAN+U (U = 1.7 eV on Mn and 1 eV on V)", "before_relaxation": {"source": "a calculated one from the Alexandria database", "space_group": "Cmmm", "cell": {"a": 6.533, "b": 6.89, "c": 6.207}, "sites": [["Mn", "2a", 0, 0, 0], ["V", "2d", 0, 0, 0.5], ["Sb", "4l", 0, 0.5, 0.2468], ["O", "4i", 0, 0.3116, 0], ["O", "4j", 0, 0.3083, 0.5], ["O", "8o", 0.1945, 0, 0.2462]]}}, "notes_on_the_results": {"notes": ["Through its 6 O, Mn shares edges with 2 V, and corners with 8 Sb. Through its 6 O, V shares edges with 2 Mn, and corners with 8 Sb. Through its 6 O, Sb shares edges with 2 Sb, and corners with 4 Mn and 4 V.", "Occupations of the d shells' natural orbitals, out of 1 for each spin, with U = 1.7 eV on Mn and 1 eV on V: Mn, majority 1.00 × 2, 0.99, 0.98, 0.43 and minority 0.23, 0.15, 0.07, 0.06 × 2; V, majority 0.98, 0.97, 0.25, 0.22, 0.13 and minority 0.22, 0.19, 0.10, 0.08, 0.06.", "The electrons with a U may settle in several states, and this is the lowest that a search found in this cell."]}, "run_times": {"relaxation_and_ground_state": ["The learned potential PET-OMat, first guess at the structure, which DFT may not use (12 atoms): 9 s on 4 vCPUs (AMD EPYC).", "r²SCAN+U single point, 14 runs (spin-polarised): from 8 s (12 atoms, 72 k-points) to 26 s (12 atoms, 300 k-points) on 4 vCPUs (AMD EPYC), summing to 3.9 min.", "r²SCAN+U single point, 4 runs (24 atoms, spin-polarised): from 9 s (48 k-points, light settings) to 23 s (144 k-points) on 16 vCPUs (AMD EPYC), summing to 52 s.", "r²SCAN+U search for the lowest filling of the orbitals, 2 runs (spin-polarised, light settings): 18 s (24 atoms, 12 k-points) and 30 s (12 atoms, 3×3×3 k-mesh) on 4 vCPUs (AMD EPYC).", "r²SCAN+U relaxation, 2 runs (144 k-points, spin-polarised): 14 s (12 atoms, 6 steps) and 36 s (24 atoms, 5 steps) on 16 vCPUs (AMD EPYC).", "r²SCAN+U single point with band energies, 3 runs (24 atoms, spin-polarised): from 15 s (48 k-points, bands at 14 k-points) to 44 s (144 k-points, bands at 153 k-points) on 16 vCPUs (AMD EPYC), summing to 85 s.", "r²SCAN+U+SOC single point with band energies (24 atoms, 48 k-points, bands at 14 k-points): 42 s on 16 vCPUs (AMD EPYC).", "Together these used 80 vCPU-minutes."]}}